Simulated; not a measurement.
{"formula": "C15H17CuN5O", "space_group": "P2_1", "property": "relaxed structure and formation energy", "method": {"name": "r²SCAN+rVV10", "program": "dft", "known_error": "On molecular and organic crystals with hydrogen in our tests, none with a Hubbard U, it put 14 formation energies 0.1 eV per atom below their measured enthalpies, and made volumes 5% too small, on average. Its competing phases and elements may have used any of our builds. Put on one zero, their energies agreed within 0.13 meV per atom in nine of ten, but about one magnetic run in fifty ended in another state."}, "notes": ["The hull is built from a list of measured and predicted phases of these elements, in the same method. Most of those were relaxed by a learned potential and then loosely by DFT, which in a few left the potential's cell as it was.", "In our tests the cohesive energies of 22 transition metals missed by 0.4 eV per atom on average, and a compound carries its elements' errors in proportion.", "The formation energy leaves out zero-point energy, which matters with so much hydrogen.", "An organic compound can lie far above the hull and still keep, since its bonds change only over high barriers.", "The groups are judged by their atoms' distances, and leave out bonds to metals.", "A label such as C1 counts that element's sites, in the structure's order.", "The formation energy is relative to fcc Cu, graphite, O₂ molecules, N₂ molecules and H₂ molecules.", "Our list of phases has no other structure of this formula, so none was compared.", "r²SCAN makes azides too stable beside N₂. In our tests without dispersion, 11 metal azides all came out below their measured formation enthalpies (Gray and Waddington, 1956, Proc. R. Soc. Lond. A 235, 106), by 0.5 to 1.1 eV for each N₃ group. So an azide can seem stable though the real one would release energy by giving off N₂.", "r²SCAN binds monovalent Cu in oxides too weakly against divalent Cu and the metal, by about 0.1 eV for each Cu atom in our test against measurement. So it makes Cu₂O unstable against CuO and Cu, though the real one is stable.", "Without a U, the gap in r²SCAN+rVV10 of a compound with moments on an open d shell can be several times too narrow.", "r²SCAN+rVV10 can choose the wrong magnetic order, or give one to a crystal that really has none."], "caution": "Some of these results are doubtful; see the notes after them.", "structure": {"cell": {"a": 7.95, "b": 6.79, "c": 13.326, "beta": 104.56}, "sites": [["Cu", "2a", 0.0817, -0.0028, 0.3428], ["C", "2a", 0.0472, 0.3439, 0.2204], ["C", "2a", 0.1515, 0.3981, 0.3286], ["C", "2a", 0.148, 0.9731, 0.0404], ["C", "2a", 0.2004, 0.6342, 0.8226], ["C", "2a", 0.2344, 0.299, 0.7555], ["C", "2a", 0.2238, 0.8149, 0.0991], ["C", "2a", 0.2543, 0.127, 0.0221], ["C", "2a", 0.3053, 0.4659, 0.8167], ["C", "2a", 0.3164, 0.2604, 0.4906], ["C", "2a", 0.3464, 0.1351, 0.7516], ["C", "2a", 0.4005, 0.1832, 0.3342], ["C", "2a", 0.4046, 0.8073, 0.1423], ["C", "2a", 0.4311, 0.1258, 0.066], ["C", "2a", 0.4874, 0.4686, 0.8703], ["C", "2a", 0.4814, 0.6407, 0.2004], ["O", "2a", 0.0752, 0.2815, 0.7032], ["N", "2a", 0.0406, 0.6588, 0.7715], ["N", "2a", 0.1124, 0.6345, 0.5584], ["N", "2a", 0.1673, 0.7345, 0.5036], ["N", "2a", 0.2315, 0.8332, 0.4494], ["N", "2a", 0.2527, 0.2258, 0.3786], ["H", "2a", 0.0451, 0.9616, 0.8108], ["H", "2a", 0.0086, 0.9793, 0.009], ["H", "2a", 0.0624, 0.4379, 0.3755], ["H", "2a", 0.1317, 0.3231, 0.1676], ["H", "2a", 0.1449, 0.6937, 0.1147], ["H", "2a", 0.2068, 0.2768, 0.5251], ["H", "2a", 0.198, 0.2498, 0.9729], ["H", "2a", 0.2606, 0.7554, 0.8726], ["H", "2a", 0.2368, 0.5247, 0.328], ["H", "2a", 0.2877, 0.0091, 0.7057], ["H", "2a", 0.3564, 0.1699, 0.2503], ["H", "2a", 0.3962, 0.1363, 0.5257], ["H", "2a", 0.3956, 0.3943, 0.5037], ["H", "2a", 0.3985, 0.5162, 0.2057], ["H", "2a", 0.4595, 0.044, 0.3653], ["H", "2a", 0.4986, 0.3, 0.3545], ["H", "2a", 0.4942, 0.7501, 0.9496]], "relaxed_in": "r²SCAN+rVV10", "before_relaxation": {"source": "a measured one from the Crystallography Open Database", "space_group": "P2_1", "cell": {"a": 8.006, "b": 6.843, "c": 14.047, "beta": 103.66}, "sites": [["Cu", "2a", 0.0771, 0, 0.3476], ["C", "2a", 0.0587, 0.3384, 0.2259], ["C", "2a", 0.1595, 0.3948, 0.3282], ["C", "2a", 0.1737, 0.97, 0.0363], ["C", "2a", 0.1892, 0.6334, 0.8159], ["C", "2a", 0.2328, 0.306, 0.752], ["C", "2a", 0.2431, 0.8142, 0.0914], ["C", "2a", 0.2787, 0.1252, 0.0253], ["C", "2a", 0.2963, 0.469, 0.8108], ["C", "2a", 0.315, 0.2634, 0.484], ["C", "2a", 0.3455, 0.1427, 0.7515], ["C", "2a", 0.3998, 0.1709, 0.3371], ["C", "2a", 0.4182, 0.81, 0.1397], ["C", "2a", 0.4498, 0.1279, 0.0726], ["C", "2a", 0.4747, 0.4707, 0.8672], ["C", "2a", 0.4904, 0.6462, 0.1978], ["O", "2a", 0.0792, 0.2895, 0.6973], ["N", "2a", 0.0346, 0.6588, 0.7636], ["N", "2a", 0.1165, 0.6534, 0.5607], ["N", "2a", 0.1632, 0.746, 0.5046], ["N", "2a", 0.2213, 0.8347, 0.4485], ["N", "2a", 0.2525, 0.2215, 0.3779], ["H", "2a", 0.0211, 0.9415, 0.8019], ["H", "2a", 0.0569, 0.9726, 0.0064], ["H", "2a", 0.0814, 0.4441, 0.3659], ["H", "2a", 0.1362, 0.3165, 0.1833], ["H", "2a", 0.1736, 0.7081, 0.0972], ["H", "2a", 0.2192, 0.2961, 0.5112], ["H", "2a", 0.2326, 0.2293, 0.9851], ["H", "2a", 0.2344, 0.7307, 0.8608], ["H", "2a", 0.2409, 0.4973, 0.3238], ["H", "2a", 0.3035, 0.0322, 0.7152], ["H", "2a", 0.3602, 0.1433, 0.2684], ["H", "2a", 0.3722, 0.1501, 0.5166], ["H", "2a", 0.3939, 0.3711, 0.4928], ["H", "2a", 0.4211, 0.5382, 0.2005], ["H", "2a", 0.4566, 0.0578, 0.3701], ["H", "2a", 0.4788, 0.2786, 0.346], ["H", "2a", 0.4831, 0.7349, 0.935]]}}, "values": {"formation_energy_eV_per_atom": -0.036, "energy_above_hull_meV_per_atom": 235, "cohesive_energy_eV_per_atom": 4.81, "band_gap_eV": 1.38, "gap_is_direct": false, "least_direct_gap_eV": 1.78, "density_g_per_cm3": 1.65, "volume_Å3_per_atom": 8.93, "magnetic_order": "ferromagnetic", "kind_of_order_is_decided_in_this_method": false, "net_moment_μB_per_formula_unit": 1.0, "covalent_groups_of_non_metals_per_formula_unit": {"C15H17N2O": 1, "N3": 1}, "dimensions_of_bonding": 1, "is_polar": true, "nearest_neighbours_Å": {"C–H": 1.08, "N–N": 1.16, "C–N": 1.29, "C–O": 1.29, "C–C": 1.36, "Cu–O": 1.92}, "neighbours": {"Cu": "1 O at 1.92 Å and 4 N (3 at 1.93 to 2.04 and 1 at 2.45 Å) [1 more N at 2.74 Å]", "C1 and C2": "2 H at 1.09 to 1.10 Å (108° apart), 1 N at 1.45 to 1.48 Å and 1 C at 1.52 Å (N–C–C 107 to 110°)", "C3, C6, C7, C10, C13 and C15": "1 H at 1.08 to 1.09 Å and 2 C at 1.36 to 1.43 Å (C–C–C 119 to 122°)", "C4": "1 H at 1.09 Å, 1 N at 1.29 Å and 1 C at 1.43 Å (N–C–C 126°)", "C5": "1 O at 1.29 Å and 2 C at 1.43 Å", "C8, C12 and C14": "3 C at 1.41 to 1.44 Å", "C9 and C11": "3 H at 1.09 to 1.10 Å and 1 N at 1.47 Å", "O": "1 C at 1.29 Å and 1 Cu at 1.92 Å (C–O–Cu 125°)", "N1": "2 C at 1.29 and 1.45 Å (120° apart) and 1 Cu at 1.93 Å", "N2": "1 N at 1.16 Å and 1 Cu at 2.45 Å (N–N–Cu 162°)", "N3": "2 N at 1.16 and 1.19 Å (177° apart)", "N4": "1 N at 1.19 Å and 1 Cu at 1.96 Å (N–N–Cu 119°)", "N5": "3 C (2 at 1.47 and 1 at 1.48 Å) and 1 Cu at 2.04 Å", "H1, H2, H3, H4, H5, H6, H7, H8, H9, H10, H11, H12, H13, H14, H15, H16 and H17": "1 C at 1.08 to 1.10 Å"}, "lowest_mixture_of_other_formulas": [{"formula": "NH3", "space_group": "P2_13", "share_of_atoms": 0.41, "formation_energy_eV_per_atom": -0.365, "structure_is_from": "the Materials Project"}, {"formula": "C", "share_of_atoms": 0.385}, {"formula": "NH3·H2O", "space_group": "Pbca", "share_of_atoms": 0.179, "formation_energy_eV_per_atom": -0.675}, {"formula": "Cu", "share_of_atoms": 0.026}], "energy_above_that_mixture_meV_per_atom": 235}, "measured": ["Measured at an unlisted temperature: a = 8.006 Å, b = 6.843 Å, c = 14.047 Å and β = 103.66° (Chattopadhyay and Bhattacharyya, RSC Adv., 2015; COD 7219365). The relaxed volume is 6.9% smaller. In the measured cell, the relaxed fractional coordinates put every atom but H within 0.23 Å of its measured place, and every H within 0.41 Å. A measured place of H is often rough, above all where it was found with X-rays, which hardly see H and put it too near the atom that it is bonded to."], "notes_on_the_results": {"notes": ["DFT reaches this structure both by itself and after a learned potential has taken the relaxation's first steps. No distortion of lower symmetry was looked for, except any that an order of spins or orbitals brings, so the crystal may be unstable against one.", "Its volume ends 7% smaller than in the measured structure from which it began. The calculation leaves out thermal and zero-point expansion.", "The strongest bonds, judged by their lengths, form chains, and the shortest contact between those is H–H at 2.10 Å. Between atoms other than H it is C–C at 3.40 Å.", "The magnetic order is undecided, since the lowest states are too close to rank with confidence.", "The band gap runs from the top of the valence bands at the zone-boundary point k = (0, 0.5, 0) in the majority spin to the bottom of the conduction bands at the zone-boundary point k = (0.5, 0, 0) in the other. The least direct gap within one spin lies at the zone-boundary point k = (0.5, 0, −0.5). Here k is in the reciprocal axes of the conventional cell."]}, "run_times": {"relaxation_and_ground_state": ["The learned potential PET-MAD, first guess at the structure, which DFT may not use (78 atoms): 55 s on 4 vCPUs (AMD EPYC).", "r²SCAN+rVV10 single point, 16 runs: from 11 s (78 atoms, 12 k-points, light settings) to 42 s (156 atoms, 9 k-points, spin-polarised, light settings) on 16 vCPUs (AMD EPYC), summing to 6.9 min.", "r²SCAN+rVV10 relaxation, 4 runs (spin-polarised): from 58 s (78 atoms, 60 k-points, 2 steps) to 1.7 min (78 atoms, 12 k-points, 14 steps) on 16 vCPUs (AMD EPYC), summing to 5.4 min.", "r²SCAN+rVV10 single point with band energies, 3 runs (78 atoms, 60 k-points, spin-polarised): from 72 s (bands at 10 k-points) to 2.6 min (bands at 64 k-points) on 16 vCPUs (AMD EPYC), summing to 6.2 min.", "Together these used 5.0 vCPU-hours."]}}